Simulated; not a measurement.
{"formula": "Cd5TeS4", "space_group": "I-4m2", "property": "effective masses", "method": {"name": "r²SCAN+rVV10 without spin–orbit coupling or phonons, as the bare bands' conductivity masses, averaged over each edge's carriers at 300 K", "program": "The DFT code and BoltzTraP2 26.3.1", "known_error": "In our tests against HSE06 with spin–orbit coupling, r²SCAN's mean masses were 8% off for the electrons of 12 semiconductors and 13% off for the holes of nine, which were mostly too light."}, "notes": ["A carrier's mass is the harmonic mean over directions.", "The distance to the next band is the least at one k-point, among the states within 0.1 eV of the edge.", "Spin–orbit coupling on its heavy atoms can change the masses markedly.", "Values are capped at 50 mₑ. A heavier mass is only rough, and the interpolation's noise can make it far too light.", "Coordinates of k are in the reciprocal axes of the conventional cell.", "The remaining notes are on the crystal's structure and ground state.", "Without spin–orbit coupling, a narrow gap in r²SCAN+rVV10 of a compound of Sb, Te, Hg or Tl can be too wide as well as too narrow.", "With spin–orbit coupling a gap in r²SCAN+rVV10 is usually too narrow, so it needn't be nearer the real one than the gap without."], "caution": "Some of these results are doubtful; see the notes after them.", "values": {"electron_mass_mₑ": 0.14, "electron_masses_by_direction_mₑ": {"in the ab plane": 0.14, "along c": 0.14}, "electron_density_of_states_mass_mₑ": 0.13, "effective_density_of_conduction_states_at_300_K_per_cm3": 1.2e+18, "conduction_bottom_at": "Γ", "distance_to_the_next_conduction_band_eV": 1.68, "hole_mass_mₑ": 0.62, "hole_masses_by_direction_mₑ": {"in the ab plane": 0.41, "along c": "over 50"}, "hole_density_of_states_mass_mₑ": 5.2, "effective_density_of_valence_states_at_300_K_per_cm3": 3e+20, "valence_top_at": "zone-boundary point k = (0.5, 0, 0.5)", "distance_to_the_next_valence_band_eV": 0.0}, "structure": {"cell": {"a": 4.252, "c": 29.591}, "sites": [["Cd", "2a", 0, 0, 0], ["Cd", "4e", 0, 0, 0.1896], ["Cd", "4e", 0, 0, 0.4056], ["Te", "2c", 0, 0.5, 0.25], ["S", "4f", 0, 0.5, 0.0472], ["S", "4f", 0, 0.5, 0.6418]], "relaxed_in": "r²SCAN+rVV10", "starting_structure": "a calculated one from the Materials Project"}, "ground_state": {"method": "r²SCAN+rVV10", "program": "dft", "energy_above_hull_meV_per_atom": 23, "magnetic_order": "none"}, "notes_on_the_results": {"notes": ["Holes, whose edge lies at the zone-boundary point k = (0.5, 0, 0.5): 0.41 mₑ in the ab plane and 150 along c, with a harmonic mean of 0.62. Their density-of-states mass, with all bands and valleys, is 5.20 mₑ. At the edge's own wavevector, the next band lies 1.19 eV lower. Among the states within 0.1 eV of the edge, that vertical distance falls to zero.", "With spin–orbit coupling the valence top is at Γ, so the holes' masses may differ from these.", "The remaining notes are on the crystal's structure and ground state.", "Learned potentials relaxed some other structures of this formula and put them higher, and DFT didn't calculate them, so one may still be lower."]}, "run_times": {"this_property": ["r²SCAN+rVV10 single point with band energies, 2 runs (10 atoms, 100 k-points): 14 s (bands at 1 k-point) and 26 s (bands at 30 k-points) on 4 vCPUs (AMD EPYC).", "r²SCAN+rVV10 single point with band energies, 5 runs (10 atoms, 100 k-points): from 12 s (bands at 116 k-points) to 35 s (bands at 320 k-points) on 16 vCPUs (AMD EPYC), summing to 2.2 min.", "BoltzTraP2, band interpolation and Boltzmann transport (10 atoms, 4 bands, 607 irreducible k-points): 11 s on 4 vCPUs (Intel Xeon).", "Together these used 39 vCPU-minutes."]}}